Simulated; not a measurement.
{"formula": "ScFe2", "space_group": "P6_3/mmc", "property": "relaxed structure and ground state", "method": {"name": "PBEsol", "program": "VASP 6.6.1", "in_general": "The crystal is relaxed with density functional theory in VASP, a plane-wave PAW code, using PBEsol, a GGA functional, with spin. DFT starts from a learned potential's guess (PET-MAD or PET-OMat) where that lies near the starting structure, and from the starting structure too where the guess goes far. A few collinear magnetic orders are tried wherever a moment survives, and the relaxation keeps the starting symmetry unless such an order lowers it. All this is at 0 K, for perfectly ordered crystals, without zero-point energy, spin–orbit coupling, a Hubbard U or long-range dispersion forces. VASP gives the energies, forces and stresses, and our own optimiser moves the atoms and the cell, with the stress corrected for the finite cutoff."}, "structure": {"cell": {"a": 4.822, "c": 7.915}, "sites": [["Sc", "4f", "1/3", "2/3", 0.0629], ["Fe", "2a", 0, 0, 0], ["Fe", "6h", 0.8318, 0.6636, 0.25]], "relaxed_in": "PBEsol", "starting_structure": "a calculated one from the Materials Project", "before_relaxation": {"space_group": "P6_3/mmc", "cell": {"a": 4.988, "c": 8.138}, "sites": [["Sc", "4f", "1/3", "2/3", 0.0633], ["Fe", "2a", 0, 0, 0], ["Fe", "6h", 0.8331, 0.6662, 0.25]]}}, "values": {"volume_Å3_per_atom": 13.28, "density_g_per_cm3": 6.53, "formation_energy_eV_per_atom": -0.26, "band_gap_eV": 0.0, "magnetic_order": "ferromagnetic", "net_spin_moment_μB_per_formula_unit": 2.34, "largest_atomic_spin_moment_μB": 1.47}, "notes_on_the_results": {"notes": ["Relaxed ScFe₂: space group P6_3/mmc, 12 atoms in the primitive cell, 13.28 Å³ per atom, 6.53 g/cm³", "Neighbours: Sc has 12 Fe at 2.83 Å and 4 Sc at 2.96 Å. Fe1 has 6 Fe at 2.43 Å and 6 Sc at 2.83 Å [icosahedron]. Fe2 has 6 Fe (2 at 2.39 and 4 at 2.43 Å) and 6 Sc at 2.83 Å [icosahedron].", "Formation energy: −0.260 eV per atom, from hcp Sc (space group P6_3/mmc) and hcp Fe (space group P6_3/mmc, antiferromagnetic in PBEsol, unlike the real metal; PBEsol puts this form 36 meV per atom lower than bcc Fe).", "Magnetism: ferromagnetic, with a net moment of 2.34 μB per formula unit (μ₀M = 0.685 T). The moments within atomic spheres, whose radii are about 0.4 of each atom's shortest bond and so grow with it, are Sc −0.29, Fe1 1.30, Fe2 1.47 μB. The opposed moments on Sc are too small to count in the order's name, and over 0.5 μB they would make it ferrimagnetic.", "This is the lowest state found from 16 collinear starts (one more did not converge). On the structure relaxed from parallel spins, rougher runs with fewer k-points give the states these energies in meV per Fe, by the share of pairs that are opposed: parallel, 0; none of Fe2–Fe2 at 2.39 Å, half of Fe1–Fe2 at 2.43 Å and all of Fe2–Fe2 at 4.20 Å (0.3 to 1.3 μB on Fe), +38; 2/3 of Fe2–Fe2 at 2.39 Å, none of Fe1–Fe2 at 2.43 Å and none of Fe2–Fe2 at 4.20 Å, +45. With each relaxed and with the full k-points, the best other state (none of Fe2–Fe2 at 2.39 Å and all at 4.20 Å) lies 37 meV per Fe higher. The list leaves out further states, from +65 up.", "Band gap (PBEsol): none, so it is a metal. The density of states at the Fermi level, averaged over about 0.1 eV, is 0.89 per eV per atom. Its spin polarisation is 37%, in favour of the majority spin."]}, "run_times": {"this_calculation": ["VASP, PBEsol single point, 15 runs (12 atoms): from 65 s (196 k-points, light settings) to 49 min (196 k-points, spin-polarised, light settings) on 16 vCPUs, summing to 2.4 h.", "VASP, PBEsol single point, 6 runs (24 atoms, 96 k-points, spin-polarised, light settings): 26 min to 2.3 h each on 32 vCPUs, summing to 8.9 h.", "The learned potential PET-OMat, finite-difference Hessian to precondition DFT's relaxation, 3 runs (12 atoms): 8 to 12 s each on 4 vCPUs (AMD EPYC), summing to 31 s.", "VASP, PBEsol relaxation, 3 runs (12 atoms, spin-polarised, 4 steps): from 14 min (144 k-points) to 14 min (196 k-points) on 16 vCPUs (AMD EPYC), summing to 43 min.", "VASP, PBEsol single point, with its SCF unconverged, 2 runs (24 atoms, 96 k-points, spin-polarised, light settings): 2.1 to 3.3 h each on 32 vCPUs.", "VASP, check of an input that wasn't run, unfinished: 1 s on 32 vCPUs (Intel Xeon).", "VASP, PBEsol single point with band energies (12 atoms, 320 k-points, bands at 88 k-points, spin-polarised): 18 min on 16 vCPUs (AMD EPYC).", "Together these used 514 vCPU-hours."]}}